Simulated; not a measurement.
{"molecule": "RuO2(OH)", "what": "How hydroxodioxoruthenium ionises, takes up an electron and breaks into ions, in the gas", "formula": "HO3Ru", "ligands": {"OH": "hydroxo"}, "about": "Each species is calculated as one molecule in vacuum, in its lowest form found. Molecules are chosen to fill series, and some have never been made.", "series": ["The ions of MO2(OH), in the gas", "The ions of RuO2X, in the gas", "The ions of RuOₙ(OH), in the gas", "The ions of RuO2(OH)ₙ, in the gas", "Ions by the loss of O from MO2(OH), in the gas", "Ions by the loss of O from RuO2X, in the gas", "Ions by the loss of O from RuO2(OH)ₙ, in the gas", "Ions by the loss of OH from MO2(OH), in the gas", "Ions by the loss of X from RuO2X, in the gas", "Ions by the loss of OH from RuOₙ(OH), in the gas"], "method": {"program": "PySCF 2.15.1, with density fitting. Our own code converges most of its orbitals, by direct minimisation, moves the atoms, and does some of its sums in a faster order.", "structures": "Relaxed in ωB97X-D3(BJ) and def2-TZVP (def2-SVP on C and H past 12 atoms), with core potentials beyond Kr, and with diffuse s and p functions for an anion. Differences of its forces gave the harmonic vibrations. Hirshfeld's charges and spins rest on spherical, spin-restricted Hartree–Fock atoms in their ground configurations, with fractional fillings.", "search": "A neutral's shapes, conformers and spins were searched with the learned potential OrbMol-v2, and then with DFT. Each ion was relaxed in its likely spins, first in def2-SVP, from the neutral's structure, from forms that the potential proposed and, with up to 8 atoms, from stretched and bent ones. It's the lowest form that any start reached, even if its bonds changed. Other isomers weren't searched for, and may lie lower.", "energies": "Differences of single points on those structures, with all electrons and scalar relativity (X2C), in x2c-TZVPPall with diffuse s, p and d functions (on H, x2c-TZVPall with a diffuse s). Each electronic state is the lowest found in ωB97X-D3(BJ), and the other methods start from it. Open shells are unrestricted, and so is a singlet where that was found to lower it. The main method is ωB97M-V, whose VV10 term is added after convergence, and B2GP-PLYP is a double hybrid. Each species has the spin that is lowest in ωB97M-V, unless all three other functionals put another lower. PBE0, and r²SCAN more so, tend to spread a hole or an extra electron too widely, which makes such ions too stable. An anion counts only if it holds its electron, in ωB97M-V and at its own structure, since the energy of one that doesn't depends on the basis.", "CCSD(T)": "On BHandHLYP's determinant of the same state, in x2c-QZVPPall with diffuse s to f functions (on H, x2c-TZVPPall with diffuse s and p). The empty orbitals are cut to the natural ones with fillings over about 10⁻⁴, and MP2 adds the rest. The valence is correlated, with the outer core of groups 1 to 12 and the filled d shell of groups 13 and 14. It isn't extrapolated to a complete basis.", "shared_terms": "Every method's value includes the same spin–orbit shift, from two-component X2C with Boettger's screening, in a split-valence basis, with 30% exact and 70% non-collinear Slater exchange, whose spin part is scaled where a transition metal's spin would otherwise change. In tests that scaling itself lowered a state by up to 0.14 eV (2% of an ionisation energy), and which states had it isn't recorded. The shift can also miss much of a degenerate level's lowering, which matters most in small radicals of heavy metals. Adiabatic values and thresholds are for 0 K, with the same unscaled zero-point energies. Vertical ones have none. An affinity is positive where the anion lies below the neutral.", "neutrals_whose_search_was_refined_in_PBE0-D3(BJ)_in_dft": ["RuO2", "OH"]}, "checks_against_measurements": ["On 24 measured vertical ionisation energies of transition metals' compounds (d⁰ and d¹⁰ halides and oxides, metallocenes and two carbonyls), ωB97M-V is off by a mean of 0.22 eV (2.3%), which passes the limit of 5% that was set beforehand, as do its trends. It had no case like this one, so this counts as unchecked.", "On 23 measured adiabatic ionisation energies of transition metals' compounds (small oxides, carbonyls, Cp compounds and three monofluorides), ωB97M-V is off by a mean of 0.22 eV (2.9%), which passes the limit of 5% that was set beforehand, as do its trends. It had no case like this one, so this counts as unchecked.", "On 36 measured adiabatic electron affinities of transition metals' compounds (mostly oxides and carbonyls, with only two halides), ωB97M-V is off by a mean of 0.20 eV (9.8%), which passes the limit of 12% that was set beforehand, as do its trends. It had no case like this one, so this counts as unchecked.", "On 14 measured vertical detachment energies (two thirds of them of metal halides' closed-shell anions), ωB97M-V is off by a mean of 0.13 eV (2.7%), but that is too few to judge. It gave no value for 1 more. Its mean signed error is -2.0%, and its largest is 0.22 eV. Its differences between related molecules are 17% off, and 5 of the 5 that are clearly not zero have the right sign. The other methods' mean errors are PBE0-D3(BJ) 11.1% on 14, r²SCAN-D4 15.0% on 14, B2GP-PLYP-D3(BJ) 5.4% on 14, CCSD(T) 1.2% on 14.", "On 16 measured thresholds of dissociative ionisation (of halomethanes, three hydrides and three carbonyls), ωB97M-V is off by a mean of 0.25 eV (2.1%), which passes the limit of 3% that was set beforehand, as do its trends. It had no case like this one, so this counts as unchecked.", "Vertical affinities and the other thresholds have no check of their own."], "check_of_the_search": "120 of these molecules, of up to 25 atoms, were drawn at random and calculated again from other starts, with twice the search. Of 63 main-group ones, 59 kept their ionisation energies and adiabatic affinity within 0.05 eV (about 0.5% of an ionisation energy), and in 1 a value changed by over 0.2 eV or only one search found the ion. Of 57 with a transition metal, 54 kept their ionisation energies and adiabatic affinity within 0.05 eV (about 0.5% of an ionisation energy), and in none a value changed by over 0.2 eV or only one search found the ion.", "check_in_a_second_code": "Psi4 1.11 repeated ωB97M-V's single points for 56 small molecules drawn at random, from its own first guess and with no search for the electronic state. Of 99 adiabatic ionisation energies and affinities, 88 agree within 0.02 eV (about 0.2% of an ionisation energy, or 1% of an affinity), and 9 differ by over 0.1 eV. In 8 of those Psi4's total energies are the higher, as they would be if it stopped in a higher state. The median difference is 0.3 meV. ", "doubts": ["Some of these results are doubtful; see the notes after them."], "ionisation": {"vertical_ionisation_energy": {"eV": {"ωB97M-V": 10.5, "PBE0-D3(BJ)": 10.29, "r²SCAN-D4": 10.02, "B2GP-PLYP-D3(BJ)": 11.5, "CCSD(T)": 10.27}, "agreement": "They agree on its sign, and span 1.48 eV (14% of ωB97M-V's).", "of_which_eV": {"spin–orbit": -0.02}}, "adiabatic_ionisation_energy": {"eV": {"ωB97M-V": 10.14, "PBE0-D3(BJ)": 10.08, "r²SCAN-D4": 9.86, "B2GP-PLYP-D3(BJ)": 9.62, "CCSD(T)": 9.84}, "agreement": "They agree on its sign, and span 0.52 eV (5% of ωB97M-V's).", "of_which_eV": {"zero-point": 0.0, "spin–orbit": -0.01}}, "the_ion's_relaxation_from_the_neutral's_structure_in_ωB97M-V_eV": -0.37, "the_orbital_that_is_emptied_in_ωB97M-V": {"percent_on": {"Ru 4d": 64, "O 2p": 24, "Ru 5s": 9}, "rms_radius_Å": 1.3, "without_that_electron_it_is_a": "triplet"}}, "attachment": {"vertical_electron_affinity": {"eV": {"ωB97M-V": 2.53, "PBE0-D3(BJ)": 2.35, "r²SCAN-D4": 2.1, "B2GP-PLYP-D3(BJ)": 2.18, "CCSD(T)": 2.37}, "agreement": "They agree on its sign, and span 0.43 eV (17% of ωB97M-V's).", "of_which_eV": {"spin–orbit": -0.01}}, "adiabatic_electron_affinity": {"eV": {"ωB97M-V": 2.93, "PBE0-D3(BJ)": 2.72, "r²SCAN-D4": 2.53, "B2GP-PLYP-D3(BJ)": 2.66, "CCSD(T)": 2.84}, "agreement": "They agree on its sign, and span 0.40 eV (14% of ωB97M-V's).", "of_which_eV": {"zero-point": 0.0, "spin–orbit": -0.01}}, "anion's_vertical_detachment_energy": {"eV": {"ωB97M-V": 3.17, "PBE0-D3(BJ)": 2.94, "r²SCAN-D4": 2.67, "B2GP-PLYP-D3(BJ)": 3.68, "CCSD(T)": 2.94}, "agreement": "They agree on its sign, and span 1.01 eV (32% of ωB97M-V's).", "of_which_eV": {"spin–orbit": -0.04}}, "the_ion's_relaxation_from_the_neutral's_structure_in_ωB97M-V_eV": -0.4, "the_extra_electron's_orbital_in_the_relaxed_anion_in_ωB97M-V": {"percent_on": {"Ru 4d": 70, "O 2p": 22, "Ru 5s": 6}, "rms_radius_Å": 1.3, "without_that_electron_it_is_a": "doublet"}}, "breaking": {"a_threshold_is": "The least energy that an electron has to bring, for two parts at rest in their lowest forms. An ion can appear later than that, since no barrier or rate of breaking is calculated, and attachment happens only at the molecule's resonances, which aren't calculated either. A negative threshold means that the step gives out energy. To break a bond into neutrals or an ion pair, an electron usually has to excite the molecule first, which can take several eV more than the energy given. Only the breaks that are listed were calculated, and another, such as one within a ligand or the loss of H2 or HX, may need less.", "breaks": [{"parts": [{"species": "RuO(OH)", "name": "hydroxooxoruthenium", "spins": {"RuO(OH)": "doublet", "RuO(OH)⁺": "singlet", "RuO(OH)⁻": "singlet"}, "in_ωB97M-V_eV": {"adiabatic ionisation energy": 8.38, "adiabatic electron affinity": 1.55}}, {"species": "O", "name": "oxygen atom", "spins": {"O": "triplet", "O⁺": "quartet", "O⁻": "doublet"}, "in_ωB97M-V_eV": {"adiabatic ionisation energy": 13.79, "adiabatic electron affinity": 1.47}}], "thresholds": [{"bond dissociation energy at 0 K": "RuO2(OH) → RuO(OH) + O", "eV": {"ωB97M-V": 4.37, "PBE0-D3(BJ)": 4.67, "r²SCAN-D4": 5.39, "B2GP-PLYP-D3(BJ)": 5.07, "CCSD(T)": 4.86}, "agreement": "They agree on its sign, and span 1.02 eV (23% of ωB97M-V's).", "of_which_eV": {"zero-point": -0.1, "spin–orbit": 0.0}}, {"dissociative ionisation": "e⁻ + RuO2(OH) → RuO(OH)⁺ + O + 2 e⁻", "eV": {"ωB97M-V": 12.75, "PBE0-D3(BJ)": 13.08, "r²SCAN-D4": 13.84, "B2GP-PLYP-D3(BJ)": 13.27, "CCSD(T)": 13.23}, "agreement": "They agree on its sign, and span 1.09 eV (9% of ωB97M-V's).", "of_which_eV": {"zero-point": -0.08, "spin–orbit": 0.02}, "dissociation_energy_of_RuO2(OH)⁺_into_these_in_ωB97M-V_eV": 2.61}, {"dissociative ionisation": "e⁻ + RuO2(OH) → RuO(OH) + O⁺ + 2 e⁻", "eV": {"ωB97M-V": 18.16, "PBE0-D3(BJ)": 18.5, "r²SCAN-D4": 19.08, "B2GP-PLYP-D3(BJ)": 18.71, "CCSD(T)": 18.36}, "agreement": "They agree on its sign, and span 0.92 eV (5% of ωB97M-V's).", "of_which_eV": {"zero-point": -0.1, "spin–orbit": 0.0}, "dissociation_energy_of_RuO2(OH)⁺_into_these_in_ωB97M-V_eV": 8.02}, {"dissociative attachment": "e⁻ + RuO2(OH) → RuO(OH)⁻ + O", "eV": {"ωB97M-V": 2.82, "PBE0-D3(BJ)": 3.17, "r²SCAN-D4": 3.82, "B2GP-PLYP-D3(BJ)": 3.43, "CCSD(T)": 3.09}, "agreement": "They agree on its sign, and span 1.00 eV (35% of ωB97M-V's).", "of_which_eV": {"zero-point": -0.13, "spin–orbit": -0.02}, "dissociation_energy_of_RuO2(OH)⁻_into_these_in_ωB97M-V_eV": 5.74}, {"dissociative attachment": "e⁻ + RuO2(OH) → RuO(OH) + O⁻", "eV": {"ωB97M-V": 2.9, "PBE0-D3(BJ)": 3.3, "r²SCAN-D4": 3.9, "B2GP-PLYP-D3(BJ)": 3.69, "CCSD(T)": 3.47}, "agreement": "They agree on its sign, and span 1.00 eV (34% of ωB97M-V's).", "of_which_eV": {"zero-point": -0.1, "spin–orbit": 0.0}, "dissociation_energy_of_RuO2(OH)⁻_into_these_in_ωB97M-V_eV": 5.82}, {"ion pair": "e⁻ + RuO2(OH) → RuO(OH)⁺ + O⁻ + e⁻", "eV": {"ωB97M-V": 11.28, "PBE0-D3(BJ)": 11.71, "r²SCAN-D4": 12.35, "B2GP-PLYP-D3(BJ)": 11.89, "CCSD(T)": 11.83}, "agreement": "They agree on its sign, and span 1.07 eV (9% of ωB97M-V's).", "of_which_eV": {"zero-point": -0.08, "spin–orbit": 0.02}}]}, {"parts": [{"species": "RuO2", "name": "ruthenium dioxide", "spins": {"RuO2": "singlet", "RuO2⁺": "doublet", "RuO2⁻": "doublet"}, "in_ωB97M-V_eV": {"adiabatic ionisation energy": 10.07, "adiabatic electron affinity": 2.26}}, {"species": "OH", "name": "hydroxyl radical", "spins": {"OH": "doublet", "OH⁺": "triplet", "OH⁻": "singlet"}, "in_ωB97M-V_eV": {"adiabatic ionisation energy": 12.98, "adiabatic electron affinity": 1.7}}], "thresholds": [{"bond dissociation energy at 0 K": "RuO2(OH) → RuO2 + OH", "eV": {"ωB97M-V": 3.01, "PBE0-D3(BJ)": 3.25, "r²SCAN-D4": 3.78, "B2GP-PLYP-D3(BJ)": 3.33, "CCSD(T)": 3.3}, "agreement": "They agree on its sign, and span 0.77 eV (26% of ωB97M-V's).", "of_which_eV": {"zero-point": -0.15, "spin–orbit": 0.02}}, {"dissociative ionisation": "e⁻ + RuO2(OH) → RuO2⁺ + OH + 2 e⁻", "eV": {"ωB97M-V": 13.09, "PBE0-D3(BJ)": 13.15, "r²SCAN-D4": 13.33, "B2GP-PLYP-D3(BJ)": 13.42, "CCSD(T)": 13.13}, "agreement": "They agree on its sign, and span 0.33 eV (3% of ωB97M-V's).", "of_which_eV": {"zero-point": -0.14, "spin–orbit": -0.05}, "dissociation_energy_of_RuO2(OH)⁺_into_these_in_ωB97M-V_eV": 2.95}, {"dissociative ionisation": "e⁻ + RuO2(OH) → RuO2 + OH⁺ + 2 e⁻", "eV": {"ωB97M-V": 15.99, "PBE0-D3(BJ)": 16.21, "r²SCAN-D4": 16.77, "B2GP-PLYP-D3(BJ)": 16.26, "CCSD(T)": 16.22}, "agreement": "They agree on its sign, and span 0.78 eV (5% of ωB97M-V's).", "of_which_eV": {"zero-point": -0.19, "spin–orbit": 0.02}, "dissociation_energy_of_RuO2(OH)⁺_into_these_in_ωB97M-V_eV": 5.85}, {"dissociative attachment": "e⁻ + RuO2(OH) → RuO2⁻ + OH", "eV": {"ωB97M-V": 0.75, "PBE0-D3(BJ)": 0.97, "r²SCAN-D4": 1.4, "B2GP-PLYP-D3(BJ)": 1.21, "CCSD(T)": 1.03}, "agreement": "They agree on its sign, and span 0.65 eV (87% of ωB97M-V's).", "of_which_eV": {"zero-point": -0.16, "spin–orbit": 0.01}, "dissociation_energy_of_RuO2(OH)⁻_into_these_in_ωB97M-V_eV": 3.67}, {"dissociative attachment": "e⁻ + RuO2(OH) → RuO2 + OH⁻", "eV": {"ωB97M-V": 1.31, "PBE0-D3(BJ)": 1.68, "r²SCAN-D4": 2.16, "B2GP-PLYP-D3(BJ)": 1.6, "CCSD(T)": 1.52}, "agreement": "They agree on its sign, and span 0.85 eV (65% of ωB97M-V's).", "of_which_eV": {"zero-point": -0.15, "spin–orbit": 0.02}, "dissociation_energy_of_RuO2(OH)⁻_into_these_in_ωB97M-V_eV": 4.23}, {"ion pair": "e⁻ + RuO2(OH) → RuO2⁺ + OH⁻ + e⁻", "eV": {"ωB97M-V": 11.38, "PBE0-D3(BJ)": 11.57, "r²SCAN-D4": 11.71, "B2GP-PLYP-D3(BJ)": 11.68, "CCSD(T)": 11.35}, "agreement": "They agree on its sign, and span 0.36 eV (3% of ωB97M-V's).", "of_which_eV": {"zero-point": -0.14, "spin–orbit": -0.05}}]}], "notes": ["In ωB97M-V the lowest dissociative ionisation here is e⁻ + RuO2(OH) → RuO(OH)⁺ + O + 2 e⁻, at 12.75 eV. Another is lower in r²SCAN-D4 and CCSD(T).", "In ωB97M-V the lowest dissociative attachment here is e⁻ + RuO2(OH) → RuO2⁻ + OH, at 0.75 eV. It's the lowest in the other methods too."]}, "structures": [{"species": "RuO2(OH)", "spin": "doublet", "⟨S²⟩_in_ωB97M-V": 0.76, "spins_relaxed": ["doublet", "quartet"], "electronic_energies_of_other_low_spins_over_this_one_eV": {"quartet": {"ωB97M-V": 0.46, "PBE0-D3(BJ)": 0.34, "r²SCAN-D4": 0.4, "B2GP-PLYP-D3(BJ)": 0.94}}, "starts_relaxed": {"by the learned potential": 30, "by DFT": 10}, "in_ωB97X-D3(BJ)": {"parts": [{"part": "Ru", "count": 1, "Hirshfeld_charge_e": 0.75, "Hirshfeld_spin": 0.68}, {"part": "O", "count": 2, "distances_Å": {"Ru–O": 1.648}, "Hirshfeld_charge_e": -0.29, "Hirshfeld_spin": 0.11}, {"part": "OH", "count": 1, "distances_Å": {"Ru–O": 1.853}, "Hirshfeld_charge_e": -0.17, "Hirshfeld_spin": 0.11}], "angles_degrees": {"O–Ru–O": [115, 116, 127]}, "zero_point_energy_eV": 0.525, "harmonic_wavenumbers_cm⁻¹": "189 219 314 339 704 776 995 1068 3872", "atoms_Å": "Ru 0.000 0.000 0.000; O 1.549 0.157 -0.539; O -1.346 -0.225 -0.923; O -0.307 0.596 1.727; H -0.457 1.531 1.900"}}, {"species": "RuO2(OH)⁺", "spin": "singlet", "spins_relaxed": ["singlet", "triplet"], "electronic_energies_of_other_low_spins_over_this_one_eV": {"triplet": {"ωB97M-V": 0.19, "PBE0-D3(BJ)": 0.05, "r²SCAN-D4": 0.06, "B2GP-PLYP-D3(BJ)": 1.53}}, "starts_relaxed": {"by the learned potential": 26, "by DFT": 13}, "in_ωB97X-D3(BJ)": {"parts": [{"part": "Ru", "count": 1, "Hirshfeld_charge_e": 1.11}, {"part": "O", "count": 2, "distances_Å": {"Ru–O": 1.622}, "Hirshfeld_charge_e": -0.09}, {"part": "OH", "count": 1, "distances_Å": {"Ru–O": 1.768}, "Hirshfeld_charge_e": 0.07}], "angles_degrees": {"O–Ru–O": [116, 117]}, "zero_point_energy_eV": 0.524, "harmonic_wavenumbers_cm⁻¹": "172 227 289 339 706 842 1039 1117 3726", "atoms_Å": "Ru 0.000 0.000 0.000; O 1.515 0.126 -0.566; O -1.185 0.536 -0.968; O -0.208 0.329 1.725; H -0.181 1.096 2.324"}}, {"species": "RuO2(OH)⁻", "spin": "singlet", "spins_relaxed": ["singlet", "triplet", "quintet"], "electronic_energies_of_other_low_spins_over_this_one_eV": {"triplet": {"ωB97M-V": 0.43, "PBE0-D3(BJ)": 0.29, "r²SCAN-D4": 0.22, "B2GP-PLYP-D3(BJ)": 0.49}}, "starts_relaxed": {"by the learned potential": 30, "by DFT": 14}, "in_ωB97X-D3(BJ)": {"parts": [{"part": "Ru", "count": 1, "Hirshfeld_charge_e": 0.33}, {"part": "O", "count": 2, "distances_Å": {"Ru–O": 1.677}, "Hirshfeld_charge_e": -0.48}, {"part": "OH", "count": 1, "distances_Å": {"Ru–O": 1.946}, "Hirshfeld_charge_e": -0.36}], "angles_degrees": {"O–Ru–O": [112, 135]}, "zero_point_energy_eV": 0.526, "harmonic_wavenumbers_cm⁻¹": "213 223 306 498 581 884 937 1002 3840", "atoms_Å": "Ru 0.000 0.000 0.000; O 1.636 -0.048 -0.367; O -1.413 -0.442 -0.788; O -0.335 0.704 1.784; H -0.445 1.656 1.698"}}], "notes_on_the_results": {"doubts": ["ωB97M-V is 0.57 eV from CCSD(T) for e⁻ + RuO2(OH) → RuO(OH) + O⁻ (and over 0.35 eV for 3 more thresholds), so the main value is unsure.", "CCSD(T) is unsure, since its triples move it by 0.84 eV for e⁻ + RuO2(OH) → RuO(OH) + O⁺ + 2 e⁻ (and over 0.6 eV for 4 more thresholds).", "The double hybrid lies 1.00 eV outside the other functionals' range for the vertical ionisation energy. Either side may be wrong, as where one determinant describes a species badly.", "The methods disagree on the spin of RuO(OH): the quartet is lower in r²SCAN-D4, by up to 0.03 eV. The relaxed RuO(OH) is taken as the doublet in every method.", "The methods disagree on the spin of RuO(OH)⁻: the quintet is lower in PBE0-D3(BJ), by up to 0.03 eV. The relaxed RuO(OH)⁻ is taken as the singlet in every method.", "The methods disagree on the spin of RuO(OH)⁻: the triplet is lower in r²SCAN-D4, by up to 0.08 eV. The relaxed RuO(OH)⁻ is taken as the singlet in every method.", "In the reference determinant of B2GP-PLYP-D3(BJ), RuO2(OH)⁺ at the neutral's structure is a mixture of spins (⟨S²⟩ is 2.33, against 2.00 for a pure triplet), which makes B2GP-PLYP-D3(BJ) less sure.", "In the reference determinant of B2GP-PLYP-D3(BJ), RuO2(OH) at the anion's structure is a mixture of spins (⟨S²⟩ is 1.48, against 0.75 for a pure doublet), which makes B2GP-PLYP-D3(BJ) less sure.", "In B2GP-PLYP-D3(BJ), RuO2(OH) at the anion's structure slid away from the electronic state that it started in."]}, "run_times": ["search over shapes, conformers and spins, with the learned potential OrbMol-v2, 2 runs (4 to 5 atoms): 13 to 19 s each on 4 vCPUs (Intel Xeon).", "ωB97X-D3(BJ) relaxations of a neutral species, with its vibrations, and its single points in four functionals and with spin–orbit coupling, and its ions at that structure, its Hartree–Fock orbitals and its dipole in small fields, in PySCF, 5 runs (1 to 5 atoms): 21 to 896 s each on 4 vCPUs (AMD EPYC, Intel Xeon).", "CCSD(T) in a quadruple-zeta basis, in PySCF, 6 runs (5 atoms): 96 to 531 s each on 16 vCPUs (AMD EPYC).", "search over the ions' shapes, conformers and spins, with the learned potential OrbMol-v2, 3 runs (3 to 5 atoms): 16 to 43 s each on 4 vCPUs (AMD EPYC).", "ωB97X-D3(BJ) relaxations of a cation, with its vibrations, and its single points in four functionals and with spin–orbit coupling, in PySCF, 5 runs (1 to 5 atoms): 7 to 794 s each on 4 vCPUs (AMD EPYC, Intel Xeon).", "ωB97X-D3(BJ) relaxations of an anion, with its vibrations, and its single points in four functionals and with spin–orbit coupling, in PySCF, 5 runs (1 to 5 atoms): 10 to 734 s each on 4 vCPUs (AMD EPYC, Intel Xeon).", "CCSD(T) in a quadruple-zeta basis, in PySCF, 12 runs (3 to 4 atoms): 50 to 294 s each on 8 vCPUs (AMD EPYC, Intel Xeon).", "CCSD(T) in a quadruple-zeta basis, in PySCF, 6 runs (1 to 2 atoms): 5 to 10 s each on 4 vCPUs (AMD EPYC).", "a repeat of two charges' ωB97M-V single points, for the orbital between them, in PySCF (5 atoms): 35 s on 4 vCPUs (Intel Xeon)."]}